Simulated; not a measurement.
{"formula": "Na2PtSe2", "space_group": "Cmc2_1", "property": "point defect", "of": {"defect": "Pt vacancy"}, "method": {"name": "HSE06 supercell at one k-point, with the atoms held where r²SCAN left them after a search in PBEsol, and corrected for its size", "program": "VASP 6.6.1, with our DFT code for the band gap and the permittivities, and pydefect 0.10.1 for the correction"}, "notes": ["Charges from +2 to −2 were calculated, in a supercell of 50 atoms whose images lie 10.7 Å apart. There, at one mean-value k-point, away from Γ, VASP relaxed 24 defect structures with PBEsol, and then, with r²SCAN, the best at each charge that the defect held. A relaxation stops, often at its first step in the second functional, once it is predicted to gain under 4 meV more in the first or 8 meV in the second, and that gain is counted. One that runs out of steps may have up to 50 meV left. The size correction (after Kumagai and Oba) uses a static permittivity of 7.9 to 16.2 by axis.", "At a charge of 0 or above, the vacancy's holes can bond the anions around it in many ways. So further starting structures brought those anions together, or moved one towards the empty site. The most promising new structures, if any, were also relaxed in r²SCAN, and count where it finds them clearly lower. A still lower one isn't ruled out. This method has missed carriers that trap themselves on low-spin Co in its oxides, so it may miss one on Pt here, and a level near a band edge may in truth be deeper.", "The remaining notes are on the crystal's structure and ground state.", "The gap in r²SCAN is typically 20 to 30% too narrow, by our tests."], "caution": "Some of these results are doubtful; see the notes after them.", "structure": {"cell": {"a": 3.709, "b": 10.748, "c": 11.309}, "sites": [["Na", "4a", 0, 0.0618, 0], ["Na", "4a", 0, 0.3253, 0.2287], ["Pt", "4a", 0, 0.3632, 0.882], ["Se", "4a", 0, 0.0511, 0.2611], ["Se", "4a", 0, 0.2225, 0.503]], "relaxed_in": "r²SCAN", "starting_structure": "a calculated one from the Materials Project"}, "values": {"host_band_gap_eV": 1.83}, "ground_state": {"method": "r²SCAN", "program": "our DFT code", "energy_above_hull_meV_per_atom": 0, "magnetic_order": "none"}, "notes_on_the_results": {"notes": ["VASP then ran HSE06 on five of the defect's structures and on the perfect cell, with the atoms held. Those are the states that were stable in r²SCAN or might become so, and the hybrid hasn't tested any other charge. The valence-band top is the perfect cell's highest level, moved by r²SCAN's step from its k-point to the true top, and the gap of 1.8 eV is HSE06's by our DFT code. These values leave out spin–orbit coupling, which narrows the ground state's gap by 0.02 eV.", "As the Fermi level rises through the gap, the defect's charge seems to go from +2 to −1, then −2. (+2/−1) isn't settled: at a charge of +1, its electron might trap itself in so polar a crystal, and no distortion that would trap it was calculated. Whatever that state's energy, the charges +2 and 0 cross 0.42 eV above the valence-band top and 1.41 eV below the conduction-band bottom. The charge of −1 may not be stable at all, since the state at a charge of +1 may lie lower. (−1/−2) lies 0.72 eV above the valence-band top and 1.11 eV below the conduction-band bottom.", "Counting from the valence-band top, the study from r²SCAN's energies, in the same gap, has (0/−1) at 0.35 eV; (−1/−2) at 0.83 eV. Not all of that study's levels are settled.", "At a charge of −2, its 4 nearest Se (at first 2.48 Å away) move about 0.25 Å outwards. At a charge of −1, with one unpaired electron and 87% of the atoms' spin on four Se and two Pt, its 4 nearest Se (at first 2.48 Å away) move about 0.25 Å outwards. At a charge of +2, its 4 nearest Se (at first 2.48 Å away) move about 0.4 Å inwards, and 4 atoms have between them formed 2 Se–Se bonds of 2.42 Å.", "These further numbers aren't settled. By HSE06's own states, at +2, 0, −1 and −2, (+2/−1) lies 0.33 eV above the valence-band top.", "The remaining notes are on the crystal's structure and ground state.", "An estimate puts this formula's other structure higher. It rests on a stored DFT result in our DFT code's r²SCAN+rVV10, shifted by a fit to the scale of our DFT code's r²SCAN. Only the shift depends on a structure that a learned potential relaxed."], "on_the_method": {"known_error": "This sort of defect wasn't checked systematically, but donors' levels deeper than 0.1 eV were 0.3 eV from measured ones on average, and anion vacancies' 0.5 eV."}}, "run_times": {"this_property": ["Our DFT code, r²SCAN single point (10 atoms, 48 k-points): 9 s on 4 vCPUs (AMD EPYC).", "Our DFT code, HSE06 single point with band energies (10 atoms, 96 k-points, bands at 4 k-points): 2.0 min on 16 vCPUs (AMD EPYC).", "Our DFT code, r²SCAN single point with band energies (10 atoms, 96 k-points, bands at 4 k-points): 14 s on 4 vCPUs (AMD EPYC).", "Our DFT code, r²SCAN DFPT Γ-point phonons, permittivity and Born charges with their ground state (10 atoms, 80 k-points, further k-points of its own for the field's response): 51 s on 16 vCPUs (AMD EPYC).", "pydefect, finite-size charge corrections, 30 runs: 2 to 7 s each on 4 vCPUs, summing to 74 s.", "Its runs, timed or not, include those on the perfect crystal, and the semilocal search for the defect's structures."]}}